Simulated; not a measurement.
{"formula": "BaNi2Al9", "space_group": "P6/mmm", "property": "phonon-limited electrical resistivity", "method": {"name": "Harmonic phonons and their coupling to the electrons by linear response in r²SCAN, without spin–orbit coupling, and then the Boltzmann equation, whose result our own script scales to the converged plasma energy", "program": "dft", "known_error": "In our tests it gave 0.35 to 1.6 times the measured resistivities of 37 compounds, and typically 0.85 times."}, "notes": ["The mesh of phonons stands for a supercell 12 Å wide. The electrons' smearing of 0.4 eV, with which the phonons were calculated, can hide a weak charge-density wave. For the sums over the Fermi surface, the phonons and their coupling were interpolated onto a much denser mesh.", "The resistivity that is given without an axis is the inverse of the conductivity's mean over directions, the mean free path is a mean too, and the plasma energy a root mean square.", "In our tests on 20 superconductors, λ in r²SCAN was typically 1.5 times the value inferred from experiment."], "values": {"resistivity_300K_microohm_cm": 25, "resistivity_by_axis_300K_microohm_cm": {"a": 30, "c": 20}, "resistivity_rise_300K_percent_per_K": 0.38, "resistivity_77K_microohm_cm": 3.4, "resistivity_of_8nm_wire_along_best_of_three_axes_300K_microohm_cm": 36, "current_weighted_mean_free_path_300K_nm": 8.6, "drude_lifetime_300K_fs": 12, "electronic_thermal_conductivity_by_wiedemann_franz_300K_W_per_m_K": 29, "plasma_energy_eV": 4.1, "plasma_energy_by_axis_eV": {"a": 3.8, "c": 4.5}, "root_mean_square_fermi_speed_1e6_m_per_s": 0.58, "states_of_both_spins_at_fermi_level_per_eV_per_atom": 0.34, "electron_phonon_coupling_lambda": 0.42, "transport_electron_phonon_coupling": 0.39, "phonon_energy_below_which_half_of_the_transport_coupling_lies_meV": 23, "phonon_energy_below_which_half_of_the_resistivity_at_77K_lies_meV": 13}, "structure": {"cell": {"a": 7.907, "c": 3.954}, "sites": [["Ba", "1a", 0, 0, 0], ["Ni", "2c", "1/3", "2/3", 0], ["Al", "3f", 0.5, 0, 0], ["Al", "6m", 0.2145, 0.429, 0.5]], "relaxed_in": "r²SCAN", "starting_structure": "a calculated one from the Materials Project"}, "ground_state": {"method": "r²SCAN", "program": "dft", "energy_above_hull_meV_per_atom": 0, "magnetic_order": "none"}, "notes_on_the_results": {"notes": ["In μΩ cm, the resistivity is 1207 times the transport coupling, λ_tr, over the square of the plasma energy in eV, times 0.93 for how fully 300 K excites the phonons, and times 0.96 for the rest: the current favours the states that scatter least, and the bands change within kT of the Fermi level. The rise with temperature and the value at 77 K are by Ziman's formula, which at 77 K lay 10 to 80% above the full Boltzmann equation in our tests.", "The wire is a square one along c, the best of three directions at right angles, whose walls scatter every electron diffusely. Wires in other directions may differ: in our two tests on cubic metals, they gave up to 7% more in NiAl, and about twice as much in ReO₃.", "The mean free path isn't scaled to the converged plasma energy, and its convergence with the mesh for the Fermi surface wasn't checked. With an eighth of the points on the mesh for the Fermi surface, the resistivity comes out 3% higher, and changes by up to 4% along single directions, and the wire's differs by 19%. The full mesh's density of states is within 3% of the converged one. The phonons' own mesh wasn't refined. At q = (0, 0, 0.5) and q = (0.5, 0, 0.5) in the reciprocal axes of the cell that is given, where a distortion would double the primitive cell, the phonons are merely interpolated, so an instability there could be missed."]}, "run_times": {"this_property": ["r²SCAN single point, 2 runs (12 atoms): 8 s (54 k-points) and 18 s (637 k-points) on 4 vCPUs (AMD EPYC).", "r²SCAN relaxation (12 atoms, 250 k-points, 2 steps): 7 s on 16 vCPUs (AMD EPYC).", "r²SCAN DFPT electron–phonon coupling with its ground state, Boltzmann resistivity and Eliashberg equations (12 atoms, 324 k-points, 12-point q-mesh, 6,144-point fine k- and q-mesh): 48 min on 60 vCPUs (AMD EPYC).", "Together these used 49 vCPU-hours."]}}